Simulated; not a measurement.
{"formula": "Mg2TlIn", "space_group": "R-3m", "property": "electric field gradients and quadrupole couplings", "method": {"name": "r²SCAN", "program": "dft", "known_error": "In our tests on 74 crystals, 83 quadrupole couplings of various elements lay typically 10% from the measured ones, and within 25% four times in five, though small ones can be far off."}, "notes": ["The gradients are for atoms at rest. Vzz is the tensor's principal value of largest size. A coupling is the size of eQVzz/h, for the isotope's tabulated quadrupole moment Q (Stone, IAEA, INDC(NDS)-0833, 2021).", "Spin–orbit coupling is left out, which can move the gradients at and beside Tl and In. In our tests it moved some heavy elements' by next to nothing, and Bi's in Bi₂Se₃ by over half.", "We haven't compared a gradient at Tl with measurement, so the known error doesn't cover it."], "caution": "Some of these results are doubtful; see the notes after them.", "structure": {"cell": {"a": 3.424, "c": 28.179}, "sites": [["Mg", "6c", 0, 0, 0.2499], ["Tl", "3a", 0, 0, 0], ["In", "3b", 0, 0, 0.5]], "relaxed_in": "r²SCAN", "starting_structure": "a calculated one from the Alexandria database"}, "values": {"sites": {"Mg": {"Vzz_1e21_V_per_m2": -0.41, "asymmetry": 0.0, "isotope": "25Mg", "quadrupole_coupling_size_MHz": 1.96, "highest_NQR_line_MHz": 0.587}, "Tl": {"Vzz_1e21_V_per_m2": -36.9, "asymmetry": 0.0}, "In": {"Vzz_1e21_V_per_m2": -14.5, "asymmetry": 0.0, "Vzz_axis": "along c", "isotope": "115In", "quadrupole_coupling_size_MHz": 271, "highest_NQR_line_MHz": 45.2}}}, "ground_state": {"method": "r²SCAN", "program": "dft", "energy_above_hull_meV_per_atom": 25, "magnetic_order": "none"}, "notes_on_the_results": {"notes": ["By Löwdin's projections, In's p orbital along the axis of Vzz holds 1.25 electrons, and the two across it 0.71 each on average. These counts move charge from anions to cations, so they compare only between sites with like neighbours, and to about 0.03 electron. In our tests such counts followed large changes of a gradient, but not always those of about 10%.", "At Mg and Tl, a coarser mesh of k-points may change the gradient by up to a quarter, or by 0.04 × 10²¹ V/m² where it is small.", "The remaining notes are on the crystal's structure and ground state.", "Learned potentials relaxed some other structures of this formula and put them higher, and DFT didn't calculate them, so one may still be lower."]}, "run_times": {"this_property": ["r²SCAN single point with electric field gradients, 2 runs (4 atoms): 11 s (4,563 k-points) and 19 s (11,664 k-points) on 16 vCPUs (Intel Xeon).", "r²SCAN single point (4 atoms, 2,700 k-points): 17 s on 4 vCPUs (Intel Xeon).", "Together these used 9.1 vCPU-minutes."]}}